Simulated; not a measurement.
{"formula": "InBi", "space_group": "F-43m", "property": "relaxed structure and formation energy", "method": {"name": "r²SCAN+rVV10", "program": "dft", "known_error": "On compounds with a large volume per atom in our tests, it missed measured formation enthalpies by 0.06 eV per atom and volumes by 1.7% on average. Its competing phases and elements may have used one too. Put on one zero, their energies agreed within 0.13 meV per atom in nine of ten, but about one magnetic run in fifty ended in another state."}, "notes": ["A learned potential took the relaxation's first steps, and DFT finished it. No distortion of lower symmetry was looked for, except any that an order of spins or orbitals brings, so the crystal may be unstable against one.", "The values with spin–orbit coupling rest on a further run, with no atom moved. All the others leave it out.", "The hull is built from a list of measured and predicted phases of these elements, in the same method. Most of those were relaxed by a learned potential and then loosely by DFT, which in a few left the potential's cell as it was.", "Without spin–orbit coupling, which lowers free atoms of Tl, Pb, Bi and Po, the cohesive energy is too high.", "The formation energy is relative to fcc In and rhombohedral Bi.", "The relaxed crystal is itself among the listed phases, one from the Materials Project."], "caution": "Some of these results are doubtful; see the notes after them.", "structure": {"cell": {"a": 6.714}, "sites": [["In", "4a", 0, 0, 0], ["Bi", "4c", 0.25, 0.25, 0.25]], "relaxed_in": "r²SCAN+rVV10", "before_relaxation": {"source": "a calculated one from the Alexandria database", "space_group": "F-43m", "cell": {"a": 6.846}, "sites": [["In", "4a", 0, 0, 0], ["Bi", "4c", 0.25, 0.25, 0.25]]}}, "values": {"formation_energy_eV_per_atom": -0.039, "energy_above_hull_meV_per_atom": 0, "cohesive_energy_eV_per_atom": 2.64, "band_gap_eV": 0.0, "states_at_fermi_level_per_eV_per_atom": 0.02, "unenhanced_sommerfeld_coefficient_mJ_per_K2_per_mol_of_atoms": 0.05, "density_g_per_cm3": 7.11, "volume_Å3_per_atom": 37.84, "magnetic_order": "none", "formation_energy_with_spin_orbit_eV_per_atom": -0.033, "band_gap_with_spin_orbit_eV": 0.0, "states_at_fermi_level_with_spin_orbit_per_eV_per_atom": 0.08, "dimensions_of_bonding": 3, "is_polar": false, "nearest_neighbours_Å": {"In–Bi": 2.91}, "neighbours": {"In": "4 Bi at 2.91 Å [tetrahedron]", "Bi": "4 In at 2.91 Å [tetrahedron]"}, "lowest_mixture_of_other_formulas": [{"formula": "Bi", "share_of_atoms": 0.5}, {"formula": "In", "share_of_atoms": 0.5}], "energy_above_that_mixture_meV_per_atom": -39}, "measured": ["Measured on InBi (P4/nmm): volume 29.88 Å³/atom (diffraction)."], "notes_on_the_results": {"notes": ["The states at the Fermi level are averaged over about 0.1 eV. Its bands overlap so little that this average may be what gives it most of them, so they and the Sommerfeld coefficient are only rough.", "Another structure of this formula, a measured one (COD 9008957) in space group P4/nmm, lies 13 meV per atom above the crystal.", "No moments survive from a start with parallel spins.", "Any gap is under 0.05 eV, as the valence and conduction bands touch or nearly do. They are at most 0.01 eV apart.", "With spin–orbit coupling it has no gap, as the valence and conduction bands overlap by at least 0.54 eV. Without it there is none, as they touch.", "Its bands, in r²SCAN+rVV10, touch or overlap only slightly, and that functional can close a real gap."]}, "run_times": {"relaxation_and_ground_state": ["The learned potential PET-MAD, first guess at the structure, which DFT may not use (2 atoms): 12 s on 4 vCPUs (Intel Xeon).", "r²SCAN+rVV10 single point, 3 runs (2 atoms): from 5 s (5×5×5 k-mesh, spin-polarised) to 6 s (9×9×9 k-mesh, spin-polarised, light settings) on 4 vCPUs (AMD EPYC), summing to 16 s.", "r²SCAN+rVV10 relaxation, 2 runs (2 atoms): 7 s (11×11×11 k-mesh, 5 steps) and 7 s (14×14×14 k-mesh, 2 steps) on 4 vCPUs (AMD EPYC).", "r²SCAN+rVV10 single point with band energies, 3 runs (2 atoms, 9×9×9 k-mesh): from 7 s (bands at 2 k-points) to 9 s (bands at 332 k-points) on 4 vCPUs (AMD EPYC), summing to 24 s.", "r²SCAN+rVV10 single point with density of states (2 atoms, 12×12×12 k-mesh): 8 s on 4 vCPUs (AMD EPYC).", "r²SCAN+rVV10+SOC single point with density of states (2 atoms, 12×12×12 k-mesh): 7 s on 16 vCPUs (AMD EPYC).", "r²SCAN+rVV10+SOC single point with band energies (2 atoms, 12×12×12 k-mesh, bands at 8 k-points): 14 s on 4 vCPUs (AMD EPYC).", "Together these used 7.7 vCPU-minutes."]}}